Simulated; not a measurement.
{"formula": "V5Ge3", "space_group": "I4/mcm", "property": "vacancy", "of": {"defect": "Ge vacancy", "site": ["Ge", "4a", 0, 0, 0.25], "charge": 0}, "method": {"name": "r²SCAN supercell, relaxed in a fixed cell", "program": "dft", "known_error": "In 25 pure metals the vacancy's energy was 0.3 eV from the measured one on average and up to 1.1 eV off; no alloy or metallic compound was checked, and of magnetic compounds only two oxides, whose O vacancies were 0.3 and 0.9 eV too high."}, "notes": ["It is in an antiferromagnetic supercell of 48 atoms that repeats every 9.6 Å.", "In the compound the chemical potential of Ge is at most its element's, and wherever it is lower, the vacancy costs less by as much.", "An element's sites are numbered in the order in which the structure lists them.", "The remaining notes are on the crystal's structure and ground state.", "r²SCAN can give a metal moments that are too large, or that the real one lacks, and can choose the wrong order."], "caution": "The crystal's structure or ground state is in some doubt; see the notes after the results.", "structure": {"cell": {"a": 9.584, "c": 4.824}, "sites": [["V", "4b", 0, 0.5, 0.25], ["V", "16k", 0.0763, 0.228, 0], ["Ge", "4a", 0, 0, 0.25], ["Ge", "8h", 0.165, 0.665, 0]], "relaxed_in": "r²SCAN", "starting_structure": "a calculated one from the Materials Project"}, "values": {"formation_energy_with_its_atom_put_in_its_element_eV": 1.69, "the_same_with_no_atom_moved_eV": 2.25, "element_as": "Ge (space group Fd-3m)", "change_of_net_moment_muB": 0.0}, "ground_state": {"method": "r²SCAN", "program": "dft", "energy_above_hull_meV_per_atom": 0, "magnetic_order": "antiferromagnetic"}, "notes_on_the_results": {"notes": ["Of the sites that DFT relaxed, the cheapest is Ge1.", "Relaxing moves the nearest atoms: 2 Ge by 0.25 Å inwards on average; 8 V by under 0.01 Å on average.", "A learned potential (PET-OMat) gave DFT its first guess, and found no other low minimum by pushing the atoms around this vacancy. A further site was relaxed only with that potential, which puts Ge2 higher, though it can misrank them.", "The remaining notes are on the crystal's structure and ground state.", "Learned potentials relaxed some other structures of this formula and put them higher, and DFT didn't calculate them, so one may still be lower."]}, "run_times": {"this_property": ["The learned potential PET-OMat, relaxations of a supercell with a vacancy (47 atoms, 2 defect positions): 18 s on 16 vCPUs (Intel Xeon).", "r²SCAN relaxation in a fixed cell, 2 runs (3×3×3 k-mesh, spin-polarised, 5 steps): 58 s (47 atoms) and 64 s (48 atoms) on 16 vCPUs (AMD EPYC).", "r²SCAN single point, 3 runs (spin-polarised): from 28 s (16 atoms, 648 k-points) to 4.1 min (47 atoms, 6×6×6 k-mesh) on 16 vCPUs (AMD EPYC), summing to 5.2 min.", "r²SCAN single point (16 atoms, 81 k-points, spin-polarised): 19 s on 4 vCPUs (AMD EPYC).", "Together these used 2.0 vCPU-hours.", "Its runs, timed or not, include those on the perfect crystal, but not any shared ones behind its element's energy."]}}